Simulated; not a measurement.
{"material": "amorphous SiO₂/largely crystalline HfO₂ with an oxide layer of 50% Gd and 50% Tm", "family": "dipole layers between amorphous silica and largely crystalline hafnia", "design": {"dopant": "Tm", "codopant": "Gd", "share": 50}, "added_cations_1e14_per_cm2": {"Gd": 3.63, "Tm": 3.63}, "method": "Learned potentials made this structure. NEP89 quenched the two films, and PET-MAD relaxed them, and then, with every mass set to 25 u, melted the middle of the stack at 5000 K, held it at 3200 K for 4.5 ps, cooled it to 1400 K in 9 ps and then to 100 K, and relaxed it. r²SCAN in VASP at 420 eV (PAW, Γ point, dipole correction) then relaxed it for up to 12 steps, towards 0.12 eV/Å. Atoms tagged 0 stayed where the potentials put them, and those tagged 2 moved as one body. A threshold shift is the vacuum step of a blank, which is the same stack with a layer of HfO₂, less this stack's. The learned potential is poor for open 4f shells, so it melted Y in place of Gd, and only the DFT relaxation tells the two apart. There Gd is trivalent, with its 4f electrons held in the core, so their levels are left out of the gap. The learned potential is poor for open 4f shells, so it melted Lu in place of Tm, and only the DFT relaxation tells the two apart. There Tm is trivalent, with its 4f electrons held in the core, so their levels are left out of the gap. Our DFT code has no PAW file of Eu, Gd or Yb with 4f in the core, so VASP calculated these cells. The undoped ones are our DFT code's.", "check_against_measurements": "This method missed its check: for six elements, differences between mean shifts were 0.32 V off, where 0.25 was allowed and predicting no change gives 0.44. That supports a large change's direction, and not its size. The other quantities are unchecked. Measured with Gd alone, in other stacks: about −0.35 V from a cap of unknown dose, though +0.11 V without the gate's silicon overlayer (Caraveo-Frescas et al., Applied Physics Letters, 2012). No measured shift was compared for Tm.", "limits": "There is no silicon channel, gate metal or fixed charge, and the layer was put at the interface by hand. The potentials have no explicit long-range electrostatics. PET-MAD's energies favour large dipoles more than r²SCAN's do, so it probably exaggerates differences between layers. The slab's free faces can set its gap. The melt's height is fixed by an assumed volume for each oxide, which the added thickness mostly repeats.", "note": "This is one small glass. Its step scatters from glass to glass by 0.6 to 1.2 V, depending on the layer, so only the mean of many is a prediction. A state's shares are of its weight inside VASP's PAW spheres, and another division would give other shares.", "caution": "Some of these results are doubtful; see the notes after them.", "zero_of_the_shifts": "The blank only adds HfO₂ to HfO₂, which should shift nothing, yet its vacuum step lies 0.26 ± 0.05 V from that of the stack with no layer, for an unknown cause. So the zero of these shifts is unsure by about that much, and those from the blank were mostly more negative than the measured ones.", "threshold_shift_of_all_cells_V": {"mean": -0.281, "standard_error": 0.082, "cells": 128, "mean_from_the_stack_with_no_layer": -0.016}, "r2SCAN": {"vacuum_step_hafnia_less_silica_eV": -0.092, "slab_gap_eV": 4.135, "highest_filled_state_shares": {"O": 0.94, "Si": 0.0, "Hf": 0.06, "Tm": 0.0, "Gd": 0.0}, "lowest_empty_state_shares": {"O": 0.36, "Si": 0.16, "Hf": 0.17, "Tm": 0.1, "Gd": 0.2}, "threshold_shift_V": -1.492, "largest_force_left_eV_per_angstrom": 0.08, "dopants": {"Gd": {"effective_coordination_number": 5.39, "oxygen_bond_angstrom": 2.266, "share_of_its_oxygens_on_Si": 0.44, "share_of_its_oxygens_on_Hf": 0.67}, "Tm": {"effective_coordination_number": 5.75, "oxygen_bond_angstrom": 2.235, "share_of_its_oxygens_on_Si": 0.3, "share_of_its_oxygens_on_Hf": 0.7}}, "Si_O_Si_bridges": 42, "oxygens_on_one_Si": 12, "O_O_bonds": 0}, "structure_from_the_learned_potentials": {"cell_angstrom": [10.5, 10.5, 29.0], "elements": "O O Si O O O O Si O O O Si O O O Si O Si Si O O O O O O O Si O Si Si O O O Si O O Si O Si O Si O O O O Si O O Si O Si O O O O Si O O Si O O Si Si O O Si Si O Si Si O O O Hf O Hf O Hf Hf Hf Hf Hf O O O O O Hf O O O O O O O Hf O Hf O Hf O Hf O O Hf O Hf O Hf O O O Hf O O O O Hf O O O O O Hf O Hf Hf O O O Hf O Hf O O O O Hf O Hf O O O O O Tm Tm Gd Tm O O O O O O Gd Gd O Tm O Gd O O O", "tags": "01110110011110011111010011011001010100000110011000001100011110110000110111122212122222121112121122212221112212111122212212121121121111112222212111111111111111111111", "positions_angstrom": [[8.967, 6.445, 8.143], [4.032, 5.023, 16.292], [1.424, 1.852, 10.795], [5.142, 6.725, 9.703], [9.405, 0.626, 8.029], [4.737, 4.967, 11.623], [9.298, 4.861, 10.316], [9.169, 3.607, 6.274], [5.308, 5.463, 5.315], [6.2, 7.084, 12.166], [0.207, 9.425, 15.934], [7.688, 7.592, 11.85], [4.574, 6.678, 14.291], [7.286, 8.563, 7.907], [1.901, 3.538, 7.556], [10.416, 0.084, 14.889], [9.395, 4.05, 13.066], [2.007, 4.321, 8.938], [9.866, 10.426, 9.427], [2.999, 9.434, 9.773], [4.008, 9.13, 7.396], [3.58, 4.753, 9.133], [6.119, 5.39, 7.748], [0.86, 5.498, 8.816], [4.814, 10.293, 11.424], [7.77, 1.126, 12.933], [3.455, 10.267, 8.391], [2.538, 3.868, 14.56], [3.463, 9.253, 11.334], [6.698, 5.622, 6.196], [3.082, 10.198, 5.234], [0.755, 0.661, 9.862], [2.336, 0.606, 7.567], [8.733, 10.459, 12.368], [7.866, 4.524, 5.849], [8.701, 6.441, 12.355], [9.377, 0.523, 6.402], [7.292, 7.122, 5.84], [1.704, 3.716, 5.953], [3.676, 7.601, 5.1], [1.979, 0.696, 5.972], [2.554, 9.39, 12.644], [9.983, 10.161, 13.361], [3.804, 6.419, 7.28], [4.608, 0.813, 8.914], [5.244, 5.882, 15.562], [5.477, 2.488, 10.666], [8.884, 2.026, 5.95], [8.414, 7.812, 8.817], [9.402, 3.874, 7.859], [4.685, 5.792, 8.471], [0.396, 0.261, 5.825], [0.712, 2.017, 12.182], [5.533, 2.894, 13.177], [2.661, 4.949, 5.39], [9.754, 5.168, 8.764], [0.123, 4.007, 5.592], [1.488, 3.317, 10.07], [5.683, 3.654, 11.778], [7.238, 4.197, 11.822], [7.776, 7.608, 10.256], [7.172, 8.71, 6.273], [8.762, 4.887, 11.838], [3.016, 1.501, 10.949], [8.358, 9.813, 5.904], [4.127, 9.036, 5.779], [3.829, 6.07, 5.697], [2.122, 2.226, 5.397], [4.969, 6.541, 11.298], [4.524, 1.19, 10.5], [5.762, 9.239, 5.607], [9.719, 8.821, 9.066], [8.766, 9.801, 17.985], [1.968, 5.258, 16.079], [1.672, 2.036, 19.017], [3.828, 9.411, 22.365], [0.327, 5.53, 23.845], [2.076, 1.574, 23.468], [2.987, 7.816, 13.98], [7.324, 4.167, 22.375], [3.556, 3.071, 18.646], [2.077, 6.826, 23.473], [9.067, 5.577, 21.893], [7.329, 7.974, 23.9], [9.064, 0.326, 21.882], [0.326, 7.972, 23.896], [7.071, 6.768, 19.418], [0.326, 4.164, 22.37], [7.374, 9.565, 20.244], [0.323, 9.978, 20.002], [5.639, 6.972, 16.688], [5.579, 8.296, 22.084], [5.513, 9.324, 18.209], [2.075, 5.576, 21.89], [5.51, 3.966, 18.469], [9.048, 5.926, 19.602], [7.324, 2.722, 23.898], [7.326, 9.413, 22.365], [9.073, 3.05, 22.081], [7.334, 3.032, 18.873], [9.075, 8.296, 22.081], [0.325, 9.412, 22.367], [7.321, 0.28, 23.839], [9.06, 1.824, 18.293], [2.816, 0.294, 16.02], [1.644, 6.643, 14.65], [9.072, 1.576, 23.467], [5.574, 3.05, 22.084], [2.266, 0.291, 19.755], [5.578, 5.578, 21.892], [3.848, 9.571, 20.273], [3.385, 8.867, 15.6], [7.88, 0.718, 16.674], [2.106, 4.478, 18.122], [3.828, 0.277, 23.838], [2.078, 3.047, 22.079], [0.326, 2.72, 23.891], [8.891, 0.326, 19.772], [5.573, 0.327, 21.88], [3.827, 7.971, 23.896], [4.196, 0.797, 14.694], [2.076, 8.297, 22.081], [7.285, 4.425, 20.348], [5.578, 6.826, 23.478], [3.453, 2.033, 16.885], [5.658, 0.177, 19.683], [5.574, 1.572, 23.468], [9.194, 7.052, 17.892], [3.686, 4.366, 20.282], [0.318, 0.279, 23.838], [5.512, 5.58, 19.806], [9.39, 1.315, 15.335], [1.966, 5.873, 19.662], [0.377, 7.076, 19.814], [0.288, 4.515, 20.098], [6.688, 1.843, 15.375], [7.323, 5.53, 23.855], [9.075, 6.827, 23.477], [3.823, 2.719, 23.898], [3.826, 4.163, 22.372], [2.073, 0.324, 21.885], [6.442, 1.324, 17.988], [3.826, 5.529, 23.847], [3.897, 6.753, 19.412], [7.35, 1.645, 20.292], [0.153, 3.355, 18.174], [7.558, 3.172, 14.015], [0.672, 2.994, 14.089], [3.846, 8.106, 17.742], [8.763, 4.4, 18.303], [1.897, 6.941, 17.567], [8.955, 0.126, 10.775], [3.778, 7.604, 11.68], [7.154, 9.656, 15.707], [0.369, 4.054, 16.121], [4.492, 3.025, 15.172], [7.289, 8.108, 17.619], [6.292, 4.722, 15.076], [0.288, 8.428, 17.931], [1.332, 0.95, 14.853], [6.102, 0.09, 14.051], [2.384, 9.865, 17.907], [7.805, 9.063, 12.533], [4.079, 1.505, 19.723]]}, "structure_after_r2SCAN": {"cell_angstrom": [10.5, 10.5, 29.0], "elements": "O O Si O O O O Si O O O Si O O O Si O Si Si O O O O O O O Si O Si Si O O O Si O O Si O Si O Si O O O O Si O O Si O Si O O O O Si O O Si O O Si Si O O Si Si O Si Si O O O Hf O Hf O Hf Hf Hf Hf Hf O O O O O Hf O O O O O O O Hf O Hf O Hf O Hf O O Hf O Hf O Hf O O O Hf O O O O Hf O O O O O Hf O Hf Hf O O O Hf O Hf O O O O Hf O Hf O O O O O Tm Tm Gd Tm O O O O O O Gd Gd O Tm O Gd O O O", "tags": "01110110011110011111010011011001010100000110011000001100011110110000110111122212122222121112121122212221112212111122212212121121121111112222212111111111111111111111", "positions_angstrom": [[8.967, 6.445, 8.143], [3.743, 5.171, 16.18], [1.366, 1.854, 10.773], [5.085, 6.758, 9.691], [9.405, 0.626, 8.029], [4.589, 5.04, 11.609], [9.262, 4.892, 10.304], [9.169, 3.607, 6.274], [5.308, 5.463, 5.315], [6.107, 7.152, 12.135], [-0.16, 9.359, 15.832], [7.599, 7.645, 11.822], [4.394, 6.803, 14.194], [7.286, 8.563, 7.907], [1.901, 3.538, 7.556], [10.189, 0.083, 14.852], [9.228, 4.074, 13.014], [2.004, 4.32, 8.938], [9.832, 10.433, 9.432], [2.956, 9.454, 9.744], [4.008, 9.13, 7.396], [3.58, 4.738, 9.109], [6.119, 5.39, 7.748], [0.86, 5.498, 8.816], [4.747, 10.341, 11.428], [7.602, 1.22, 12.835], [3.455, 10.267, 8.391], [2.287, 3.923, 14.517], [3.38, 9.314, 11.311], [6.698, 5.622, 6.196], [3.082, 10.198, 5.234], [0.73, 0.638, 9.858], [2.336, 0.606, 7.567], [8.578, 10.554, 12.297], [7.866, 4.524, 5.849], [8.608, 6.492, 12.341], [9.377, 0.523, 6.402], [7.292, 7.122, 5.84], [1.704, 3.716, 5.953], [3.676, 7.601, 5.1], [1.979, 0.696, 5.972], [2.421, 9.472, 12.577], [9.823, 10.262, 13.288], [3.804, 6.419, 7.28], [4.608, 0.813, 8.914], [4.993, 6.002, 15.497], [5.382, 2.565, 10.615], [8.884, 2.026, 5.95], [8.414, 7.812, 8.817], [9.402, 3.874, 7.859], [4.685, 5.792, 8.471], [0.396, 0.261, 5.825], [0.619, 2.034, 12.131], [5.404, 2.977, 13.118], [2.661, 4.949, 5.39], [9.754, 5.168, 8.764], [0.123, 4.007, 5.592], [1.451, 3.312, 10.041], [5.561, 3.739, 11.724], [7.097, 4.322, 11.721], [7.727, 7.599, 10.229], [7.172, 8.71, 6.273], [8.644, 4.944, 11.796], [2.959, 1.508, 10.918], [8.358, 9.813, 5.904], [4.127, 9.036, 5.779], [3.829, 6.07, 5.697], [2.122, 2.226, 5.397], [4.866, 6.608, 11.291], [4.476, 1.234, 10.486], [5.762, 9.239, 5.607], [9.707, 8.823, 9.087], [8.525, 9.872, 17.88], [1.682, 5.363, 15.998], [1.367, 2.076, 18.879], [3.504, 9.434, 22.222], [0.003, 5.553, 23.702], [1.752, 1.598, 23.325], [2.79, 7.904, 13.915], [7.0, 4.19, 22.232], [3.231, 3.112, 18.568], [1.753, 6.85, 23.33], [8.743, 5.601, 21.75], [7.005, 7.998, 23.756], [8.74, 0.35, 21.738], [0.002, 7.996, 23.752], [6.759, 6.783, 19.36], [0.002, 4.187, 22.227], [7.056, 9.603, 20.076], [0.009, 10.019, 19.879], [5.348, 7.064, 16.654], [5.255, 8.32, 21.941], [5.151, 9.446, 18.084], [1.751, 5.6, 21.746], [5.189, 3.986, 18.339], [8.736, 5.952, 19.501], [7.0, 2.745, 23.754], [7.002, 9.436, 22.222], [8.749, 3.074, 21.938], [7.021, 3.072, 18.756], [8.752, 8.32, 21.938], [0.001, 9.435, 22.223], [6.997, 0.303, 23.696], [8.756, 1.88, 18.202], [2.67, 0.36, 15.968], [1.454, 6.715, 14.534], [8.748, 1.6, 23.324], [5.251, 3.074, 21.94], [1.951, 0.34, 19.642], [5.254, 5.602, 21.748], [3.514, 9.602, 20.131], [3.164, 8.93, 15.532], [7.644, 0.777, 16.585], [1.82, 4.524, 18.004], [3.504, 0.3, 23.695], [1.754, 3.071, 21.935], [0.003, 2.744, 23.747], [8.574, 0.378, 19.662], [5.25, 0.351, 21.736], [3.503, 7.995, 23.752], [3.99, 0.896, 14.603], [1.753, 8.321, 21.938], [6.952, 4.439, 20.22], [5.254, 6.849, 23.334], [3.244, 2.095, 16.812], [5.34, 0.255, 19.568], [5.25, 1.596, 23.325], [8.889, 7.101, 17.846], [3.379, 4.39, 20.165], [-0.006, 0.303, 23.695], [5.201, 5.596, 19.684], [9.201, 1.35, 15.296], [1.653, 5.901, 19.565], [0.08, 7.09, 19.733], [-0.025, 4.537, 19.97], [6.51, 1.931, 15.302], [6.999, 5.554, 23.712], [8.751, 6.851, 23.334], [3.499, 2.743, 23.754], [3.502, 4.187, 22.229], [1.749, 0.348, 21.742], [6.177, 1.345, 17.874], [3.502, 5.553, 23.704], [3.582, 6.759, 19.323], [7.024, 1.684, 20.176], [-0.155, 3.41, 18.046], [7.377, 3.3, 14.017], [0.454, 2.977, 14.071], [3.524, 8.165, 17.701], [8.436, 4.445, 18.188], [1.581, 6.986, 17.467], [8.858, 0.194, 10.709], [3.678, 7.676, 11.641], [6.919, 9.737, 15.612], [0.074, 4.175, 16.017], [4.271, 3.136, 15.115], [6.983, 8.209, 17.621], [6.055, 4.842, 15.028], [-0.026, 8.492, 17.87], [1.13, 0.907, 14.874], [5.891, 0.157, 13.934], [2.067, 9.929, 17.793], [7.687, 9.135, 12.447], [3.753, 1.54, 19.623]]}, "notes_on_the_results": {"known_limit": "Where our DFT code holds a lanthanide's 4f shell in the core, it uses pslibrary's PAW files with an added f projector. That projector was set by agreement with VASP, so a repeat in VASP isn't wholly independent. "}, "run_times": ["melt and quench of 2 cells with the learned potential PET-MAD, 64 runs (164 atoms): 3,252 to 5,712 s each on 4 vCPUs (AMD EPYC, Intel Xeon).", "r²SCAN relaxation in VASP, 128 runs (164 atoms): 1,380 to 11,804 s each on 16 vCPUs (AMD EPYC, Intel Xeon).", "HSE06 single point in VASP, 4 runs (164 atoms): 1,364 to 2,276 s each on 16 vCPUs (AMD EPYC)."]}